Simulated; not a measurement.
{"formula": "Pb4IF7", "space_group": "Cmcm", "property": "elastic stiffness", "method": {"name": "r²SCAN, from the stresses under strains of about 1% with the atoms relaxed, at 0 K", "program": "dft", "known_error": "In our tests of r²SCAN on semiconductors and insulators without moments, the bulk modulus was typically 6% from the measured one (167 crystals), and the shear modulus 4%, mostly too high (57)."}, "notes": ["The constants are the independent ones, in Voigt's notation, with x along a and y in the plane of a and b.", "The first three moduli are a polycrystal's, as Hill's means of Reuss's and Voigt's bounds, and they give the sound speeds and the Debye temperature. The hydrostatic bulk modulus is a single crystal's, in the limit of zero pressure. The minimum conductivity is Cahill's estimate of what vibrations alone would carry in the same solid fully disordered, at high temperature, and isn't the crystal's.", "An elastically stable crystal can still have unstable vibrations.", "The values leave out spin–orbit coupling.", "The remaining notes are on the crystal's structure and ground state.", "Without spin–orbit coupling, the gap in r²SCAN of a halide of Tl or Pb is typically about 10% too narrow.", "With spin–orbit coupling a gap in r²SCAN is usually too narrow, so it needn't be nearer the real one than the gap without."], "values": {"bulk_modulus_GPa": 42.8, "shear_modulus_GPa": 16.9, "young_modulus_GPa": 44.7, "poisson_ratio": 0.33, "elastically_stable": true, "elastic_constants_GPa": {"C11": 64.5, "C12": 29.2, "C13": 40.3, "C22": 51.3, "C23": 32.5, "C33": 75.6, "C44": 16.7, "C55": 27.6, "C66": 13.5}, "density_g_per_cm3": 7.9, "hydrostatic_bulk_modulus_GPa": 41.7, "bulk_modulus_bounds_GPa": [41.7, 43.9], "shear_modulus_bounds_GPa": [16.2, 17.5], "universal_anisotropy_index": 0.46, "bulk_over_shear_modulus": 2.54, "young_moduli_along_x_y_z_GPa": [39.2, 34.1, 45.1], "linear_compressibilities_along_x_y_z_per_TPa": [7.28, 13.0, 3.78], "longitudinal_sound_speed_km_per_s": 2.87, "transverse_sound_speed_km_per_s": 1.46, "mean_sound_speed_km_per_s": 1.64, "debye_temperature_K": 182, "minimum_lattice_thermal_conductivity_W_per_m_K": 0.45}, "structure": {"cell": {"a": 6.093, "b": 24.964, "c": 6.018}, "sites": [["Pb", "4c", 0, 0.0465, 0.25], ["Pb", "4c", 0, 0.4414, 0.25], ["Pb", "4c", 0, 0.6737, 0.25], ["Pb", "4c", 0, 0.848, 0.25], ["I", "4c", 0, 0.2502, 0.25], ["F", "4c", 0, 0.9387, 0.25], ["F", "8e", 0.2744, 0, 0], ["F", "16h", 0.2327, 0.3795, 0.5197]], "relaxed_in": "r²SCAN", "starting_structure": "a calculated one from the Materials Project"}, "ground_state": {"method": "r²SCAN", "program": "dft", "energy_above_hull_meV_per_atom": 2, "magnetic_order": "none"}, "run_times": {"this_property": ["r²SCAN relaxation in a fixed cell for the elastic constants, 7 runs (24 atoms, 48 k-points): from 9 s (1 step) to 39 s (8 steps) on 16 vCPUs (AMD EPYC), summing to 3.1 min."]}}